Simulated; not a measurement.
{"formula": "Sc3ZnAl3Ge2", "space_group": "P-62m", "property": "Bader charges", "method": {"name": "r²SCAN, with Bader's analysis of the density", "program": "our DFT code", "known_error": "In our tests on over 100 crystals, our DFT code's and VASP's mean charges of an element differed by 0.01 e in the median, and by about 0.3 e at most, in perchlorates, where our DFT code's match a calculation with all the electrons."}, "notes": ["A Bader charge is not an oxidation state: in a salt it's usually smaller, and in an alloy it also counts how the atoms share the space.", "Our own script averages the atoms' charges, and gives any maximum of the density on a bond between two like atoms of a non-metal or metalloid to those atoms.", "Electrons between the atoms, as in an electride, count as an atom's unless the density has a maximum there."], "values": {"mean_charges_e": {"Sc": 1.46, "Zn": -2.08, "Al": 0.82, "Ge": -2.39}, "mean_basin_volumes_Å3": {"Sc": 11.8, "Zn": 23.8, "Al": 13.1, "Ge": 29.7}}, "structure": {"cell": {"a": 6.797, "c": 3.948}, "sites": [["Sc", "3f", 0.4003, 0, 0], ["Zn", "1a", 0, 0, 0], ["Al", "3g", 0.7551, 0, 0.5], ["Ge", "2d", "1/3", "2/3", 0.5]], "relaxed_in": "r²SCAN", "starting_structure": "a calculated one from the Alexandria database"}, "ground_state": {"method": "r²SCAN", "program": "our DFT code", "energy_above_hull_meV_per_atom": 6, "magnetic_order": "none"}, "run_times": {"this_property": ["Our DFT code, r²SCAN single point with Bader charges (9 atoms, 832 k-points): 40 s on 4 vCPUs (AMD EPYC)."]}}